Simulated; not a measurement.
{"formula": "Sr3NdTi4O12", "space_group": "Pm", "property": "relaxed structure and formation energy", "method": {"name": "r²SCAN+U (U = 1.4 eV on Ti)", "program": "our DFT code", "known_error": "On oxides and halides with a U in our tests, it missed measured formation enthalpies by 0.03 eV per atom and volumes by 1% on average. Its competing phases and elements may have used any of our builds. Put on one zero, their energies agreed within 0.13 meV per atom in nine of ten, but about one magnetic run in fifty ended in another state."}, "notes": ["A learned potential took the relaxation's first steps, and DFT finished it. No distortion of lower symmetry was looked for, except any that an order of spins or orbitals brings, so the crystal may be unstable against one.", "The hull is built from a list of measured and predicted phases of these elements, in the same method. Most of those were relaxed by a learned potential and then loosely by DFT, which in a few left the potential's cell as it was.", "The energies of the metals with a U, and of O₂, F₂ and Cl₂, each have a shift that is fitted to measured formation enthalpies.", "The states at the Fermi level are averaged over about 0.1 eV.", "A label such as Sr1 counts that element's sites, in the structure's order.", "The formation energy is relative to fcc Sr (ferromagnetic in r²SCAN, unlike the real metal; the moments lower that metal by about 8 meV per Sr atom), double hcp Nd, Ti's fitted energy and O₂'s fitted energy.", "Our list of phases has no other structure of this formula, so none was compared.", "Nd is calculated as trivalent, with its 4f electrons held in the core, so their moment and levels are left out. Its PAW file is pslibrary's, regenerated with an added f projector that was set by agreement with VASP.", "Holding 4f in the core leaves false steps in formation energy from one lanthanide to the next. In our tests against measurement, and relative to La₂O₃, the sesquioxides in plain r²SCAN are bound too weakly by 0.4 eV for each Pr, 0.25 for Nd and 0.1 for Sm, and too strongly by up to 0.1 for Tb to Er and 0.2 for Tm. Gd's and Lu's, with 4f in the valence, are 0.15 and 0.2 too weak on that scale. The steps are smaller in alloys. The energy above the hull mostly cancels these steps. A frozen 4f shell overstates the lanthanides' contraction.", "r²SCAN+U can choose the wrong magnetic order, or give one to a crystal that really has none."], "caution": "Some of these results are doubtful; see the notes after them.", "structure": {"cell": {"a": 5.53, "b": 7.798, "c": 5.543, "beta": 89.86}, "sites": [["Sr", "1a", 0, 0, 0], ["Sr", "1a", 0.4974, 0, 0.4929], ["Sr", "1b", 0.5188, 0.5, 0.5018], ["Nd", "1b", 0.0314, 0.5, 0.9989], ["Ti", "2c", 0.0078, 0.2494, 0.498], ["Ti", "2c", 0.5099, 0.2494, 0.0009], ["O", "1a", 0.0009, 0, 0.5426], ["O", "1a", 0.5196, 0, 0.9523], ["O", "1b", 0.0139, 0.5, 0.4373], ["O", "1b", 0.4853, 0.5, 0.045], ["O", "2c", 0.2408, 0.2267, 0.2331], ["O", "2c", 0.2671, 0.2763, 0.7401], ["O", "2c", 0.7422, 0.2341, 0.2649], ["O", "2c", 0.7804, 0.2878, 0.7723]], "relaxed_in": "r²SCAN+U (U = 1.4 eV on Ti)", "before_relaxation": {"source": "a guess, made by putting other elements into another crystal's structure, and relaxing or resizing it with learned potentials", "space_group": "Pm", "cell": {"a": 5.525, "b": 7.808, "c": 5.535, "beta": 90.07}, "sites": [["Sr", "1a", 0, 0, 0], ["Sr", "1a", 0.4947, 0, 0.4932], ["Sr", "1b", 0.525, 0.5, 0.5033], ["Nd", "1b", 0.0413, 0.5, 0.9973], ["Ti", "2c", 0.0094, 0.2494, 0.4974], ["Ti", "2c", 0.513, 0.2496, 0.0019], ["O", "1a", 0.0059, 0, 0.5425], ["O", "1a", 0.5189, 0, 0.9526], ["O", "1b", 0.0106, 0.5, 0.4341], ["O", "1b", 0.4874, 0.5, 0.0475], ["O", "2c", 0.2375, 0.2283, 0.2298], ["O", "2c", 0.2714, 0.2784, 0.7374], ["O", "2c", 0.7385, 0.2315, 0.2702], ["O", "2c", 0.7854, 0.2879, 0.7774]]}}, "values": {"formation_energy_eV_per_atom": -3.478, "energy_above_hull_meV_per_atom": 0, "band_gap_eV": 0.0, "states_at_fermi_level_per_eV_per_atom": 0.15, "unenhanced_sommerfeld_coefficient_mJ_per_K2_per_mol_of_atoms": 0.36, "density_g_per_cm3": 5.49, "volume_Å3_per_atom": 11.95, "magnetic_order_without_4f_moments": "ferromagnetic", "kind_of_order_is_decided_in_this_method": false, "net_moment_without_4f_moments_μB_per_formula_unit": 1.0, "dimensions_of_bonding": 3, "is_polar": true, "nearest_neighbours_Å": {"Ti–O": 1.95, "Nd–O": 2.43, "Sr–O": 2.54}, "neighbours": {"Sr1 and Sr3": "12 O at 2.54 to 3.02 Å [SrO₁₂ cuboctahedron]", "Sr2": "12 O at 2.55 to 3.15 Å [SrO₁₂ cuboctahedron]", "Nd": "12 O at 2.43 to 3.11 Å [NdO₁₂ cuboctahedron]", "Ti1 and Ti2": "6 O at 1.95 to 1.99 Å [TiO₆ octahedron, angles 86 to 92°]", "O1 and O2": "2 Ti at 1.96 Å (164 to 165° apart) and 4 Sr at 2.54 to 3.01 Å", "O3": "2 Ti at 1.98 Å (160° apart), 1 Nd at 2.43 Å and 2 Sr at 2.76 and 2.82 Å", "O4": "2 Ti at 1.97 Å (164° apart), 2 Nd at 2.52 and 3.03 Å and 2 Sr at 2.54 and 3.02 Å", "O5": "2 Ti at 1.96 and 1.97 Å (167° apart), 3 Sr (1 at 2.56, 1 at 2.69 and 1 at 3.02 Å) and 1 Nd at 2.75 Å", "O6 and O8": "2 Ti at 1.98 to 1.99 Å (160 to 167° apart), 3 Sr at 2.59 to 3.15 Å and 1 Nd at 2.50 to 2.61 Å", "O7": "2 Ti at 1.95 and 1.96 Å (170° apart), 3 Sr (1 at 2.60, 1 at 2.74 and 1 at 2.75 Å) and 1 Nd at 3.00 Å"}, "shortest_distances_of_other_pairs_Å": {"Nd–Ti": 3.29, "Sr–Ti": 3.33, "Sr–Nd": 3.85, "Sr–Sr": 3.88, "Ti–Ti": 3.89}, "lowest_mixture_of_other_formulas": [{"formula": "SrTiO3", "space_group": "I4/mcm", "share_of_atoms": 0.667, "formation_energy_eV_per_atom": -3.459, "structure_is_from": "the Materials Project"}, {"formula": "SrNd3Ti4O12", "space_group": "Pm", "share_of_atoms": 0.333, "formation_energy_eV_per_atom": -3.506, "structure_is_by_analogy": true}], "energy_above_that_mixture_meV_per_atom": -3}, "notes_on_the_results": {"notes": ["Through its 12 O, Sr1 shares faces with 4 Sr, 2 Nd and 8 Ti, and corners with 12 Sr. Through its 12 O, Sr2 shares faces with 6 Sr and 8 Ti, and corners with 4 Sr and 8 Nd. Through its 12 O, Sr3 shares faces with 2 Sr, 4 Nd and 8 Ti, and corners with 12 Sr. Through its 12 O, Nd shares faces with 6 Sr and 8 Ti, and corners with 8 Sr and 4 Nd. Through its 6 O, each Ti shares faces with 6 Sr and 2 Nd, and corners with 6 Ti (Ti–O–Ti 160 to 170°).", "The relaxed crystal is itself among the listed phases, one built by analogy with a form of Ca₃YTi₄O₁₂.", "The magnetic order is undecided, since a rougher run with opposed spins, which are slight within the atomic spheres, ended near or below parallel spins and wasn't followed up.", "Occupations of the d shells' natural orbitals, out of 1 for each spin, with U = 1.4 eV on Ti: Ti1, majority 0.28 × 2, 0.27, 0.24, 0.22 and minority 0.27 × 2, 0.15 × 3; Ti2, majority 0.28 × 2, 0.27, 0.24, 0.22 and minority 0.27 × 2, 0.15 × 3.", "The electrons with a U may settle in several states, and this is the lowest that a search found in this cell.", "Its Fermi level lies about 0.5 eV above a gap of about 2.7 eV, with 1 electron between them for every 20 atoms.", "The crystal comes out as a metal with its U, which suits insulators: a U favours moments, and an order of charges or orbitals that would open a gap can be missed."]}, "run_times": {"relaxation_and_ground_state": ["The learned potential PET-OMat, first guess at the structure, which DFT may not use (20 atoms): 9 s on 4 vCPUs (AMD EPYC).", "Our DFT code, r²SCAN+U single point, 5 runs (20 atoms): from 28 s (72 k-points, light settings) to 53 s (36 k-points, spin-polarised) on 4 vCPUs (Intel Xeon), summing to 3.1 min.", "Our DFT code, r²SCAN+U single point, 37 runs: from 15 s (20 atoms, 90 k-points, spin-polarised, light settings) to 3.2 min (40 atoms, 36 k-points, spin-polarised, light settings) on 16 vCPUs, summing to 34 min.", "Our DFT code, r²SCAN+U search for the lowest filling of the orbitals, 2 runs (20 atoms, 12 k-points, spin-polarised, light settings): 2.6 to 3.0 min each on 4 vCPUs (Intel Xeon).", "Our DFT code, r²SCAN+U relaxation (20 atoms, 150 k-points, spin-polarised, 5 steps): 74 s on 16 vCPUs (Intel Xeon).", "Our DFT code, r²SCAN+U single point, 2 runs (spin-polarised, light settings): 2.6 min (40 atoms, 36 k-points) and 3.1 min (20 atoms, 72 k-points) on 16 vCPUs (Intel Xeon).", "Our DFT code, r²SCAN+U single point with band energies, 2 runs (20 atoms, 392 k-points, spin-polarised): 1.9 min (bands at 51 k-points) and 2.4 min (bands at 280 k-points) on 16 vCPUs (Intel Xeon).", "Together these used 13 vCPU-hours."]}}